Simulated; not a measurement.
{"formula": "MgSn2Se4", "space_group": "C2", "property": "electric field gradients and quadrupole couplings", "method": {"name": "r²SCAN+rVV10", "program": "dft", "known_error": "In our tests on 74 crystals, 83 quadrupole couplings of various elements lay typically 10% from the measured ones, and within 25% four times in five, though small ones can be far off."}, "notes": ["The gradients are for atoms at rest. Vzz is the tensor's principal value of largest size. A coupling is the size of eQVzz/h, for the isotope's tabulated quadrupole moment Q (Stone, IAEA, INDC(NDS)-0833, 2021). A site's number counts its element's sites in the structure's order.", "Spin–orbit coupling is left out, which can move the gradients at and beside Sn. In our tests it moved some heavy elements' by next to nothing, and Bi's in Bi₂Se₃ by over half."], "caution": "Some of these results are doubtful; see the notes after them.", "structure": {"cell": {"a": 8.524, "b": 9.192, "c": 6.537, "beta": 126.54}, "sites": [["Mg", "2a", 0, 0, 0], ["Sn", "2a", 0, 0.444, 0], ["Sn", "2b", 0, 0.7532, 0.5], ["Se", "4c", 0.223, 0.6526, 0.9591], ["Se", "4c", 0.2285, 0.8954, 0.4506]], "relaxed_in": "r²SCAN+rVV10", "starting_structure": "a calculated one from the Alexandria database"}, "values": {"sites": {"Mg": {"Vzz_1e21_V_per_m2": -1.45, "asymmetry": 0.75, "Vzz_axis": "at 24° to its shortest bond (to Se)", "isotope": "25Mg", "quadrupole_coupling_size_MHz": 6.97, "highest_NQR_line_MHz": 1.92}, "Sn1": {"Vzz_1e21_V_per_m2": -2.43, "asymmetry": 0.5}, "Sn2": {"Vzz_1e21_V_per_m2": -7.82, "asymmetry": 0.92}, "Se1": {"Vzz_1e21_V_per_m2": 23.9, "asymmetry": 0.9}, "Se2": {"Vzz_1e21_V_per_m2": 27.8, "asymmetry": 0.68}}}, "ground_state": {"method": "r²SCAN+rVV10", "program": "dft", "energy_above_hull_meV_per_atom": 130, "magnetic_order": "none"}, "notes_on_the_results": {"notes": ["Where the asymmetry is near 1, Vzz's sign and axis say little.", "The remaining notes are on the crystal's structure and ground state.", "At its size, the gap in r²SCAN+rVV10 is typically 20 to 40% too narrow, by our tests, and can be under half the real one."]}, "run_times": {"this_property": ["r²SCAN+rVV10 single point with electric field gradients (7 atoms, 192 k-points): 41 s on 4 vCPUs (Intel Xeon)."]}}